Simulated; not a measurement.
{"formula": "La6PtBi2", "space_group": "P-62m", "property": "orbital make-up of the electronic states", "method": {"name": "r²SCAN+rVV10, with Löwdin's projections of the states", "program": "our DFT code", "known_error": "In our tests on 61 crystals, our DFT code and VASP agreed within 0.05 eV on a centre and 1 point on a share nine times in ten, but another choice of orbitals often changes a share by 10 to 60% of itself, and typically moves a centre by 0.1 eV, or by 0.3 for an early metal's d and 0.7 for a metal's p."}, "notes": ["Our DFT code projects the states on free atoms' orbitals, made orthogonal by Löwdin's method, and our own script averages over energy, so counts and shares are approximate.", "A shell's centre is the mean energy of the middle 80% of its filled states, over all its element's atoms, and its marks are the means around their 10% and 90% points. Its count includes its share of the bonds, so a formally empty shell has one too.", "Energies are from the Fermi level, and states are counted down to −12 eV, or −17 for La 5d, Bi 6s and Bi 6p. A shell may have gaps between its marks, so its centre is a mean and needn't be a level. Weight in a distant band can pull a mark far out, and the centre too.", "Densities of states are of both spins, and are converged to about 5%, except beside narrow peaks and in dips. Those at the Fermi level are averaged over about 0.1 eV, so beside a steep edge they take in its tail.", "The rest of the states lies in shells that aren't named, such as most elements' outer s, or in no orbital, as between the atoms. Most metals' empty p shells aren't projected on, so their neighbours' counts and shares take in part of that weight.", "The d shell of La is wide enough to take in part of the neighbours' states, so its weight in the filled states and at the Fermi level can be too high.", "The f shell of La is empty in the free atom, so its count is mixed in from other states, and its weight in the filled states and at the Fermi level depends much on the projection.", "These states are calculated without spin–orbit coupling, which would split Bi 6p and Pt 5d.", "The remaining notes are on the crystal's structure and ground state.", "r²SCAN+rVV10 can give a metal moments that are too large, or that the real one lacks, and can choose the wrong order."], "caution": "The crystal's structure or ground state is in some doubt; see the notes after the results.", "structure": {"cell": {"a": 8.876, "c": 4.258}, "sites": [["La", "3f", 0.4085, 0, 0], ["La", "3g", 0.7595, 0, 0.5], ["Pt", "1a", 0, 0, 0], ["Bi", "2d", "1/3", "2/3", 0.5]], "relaxed_in": "r²SCAN+rVV10", "starting_structure": "a calculated one from the Alexandria database"}, "values": {"filled_shells": {"La 5d": {"electrons_per_atom": 2.2, "centre_eV": -1.6, "lower_mark_eV": -4.4, "upper_mark_eV": -0.2}, "La 4f": {"electrons_per_atom": 0.1, "centre_eV": -1.42, "lower_mark_eV": -3.7, "upper_mark_eV": -0.2}, "Pt 5d": {"electrons_per_atom": 8.8, "centre_eV": -3.55, "lower_mark_eV": -3.9, "upper_mark_eV": -3.1}, "Bi 6s": {"electrons_per_atom": 1.6, "centre_eV": -10.84, "lower_mark_eV": -11.0, "upper_mark_eV": -10.4}, "Bi 6p": {"electrons_per_atom": 3.5, "centre_eV": -2.49, "lower_mark_eV": -3.3, "upper_mark_eV": -1.2}}, "states_at_the_fermi_level_per_eV_per_atom": 0.69, "mean_states_per_eV_per_atom_in_ranges_from_the_fermi_level": {"−1.5 to 0 eV": 0.8, "−0.3 to 0 eV": 0.88, "0 to 0.3 eV": 0.89, "0 to 1.5 eV": 1.22}, "shares_at_the_fermi_level_percent": {"La 5d": 75, "La 4f": 7, "Bi 6p": 3, "Pt 5d": 2, "the rest": 12}, "states_at_the_fermi_level_per_eV_per_atom_of_its_element": {"La 5d": 0.78, "La 4f": 0.076, "Pt 5d": 0.11, "Bi 6s": 0.013, "Bi 6p": 0.11}}, "ground_state": {"method": "r²SCAN+rVV10", "program": "our DFT code", "energy_above_hull_meV_per_atom": 35, "magnetic_order": "ferrimagnetic", "kind_of_order_is_decided_in_this_method": false}, "notes_on_the_results": {"notes": ["Within 1.5 eV of the Fermi level the density of states, per eV and atom and averaged over about 0.1 eV, is highest (2.13) at the upper end of that range. Within 1.5 eV of the Fermi level it is lowest (0.29) at −1.25 eV.", "The remaining notes are on the crystal's structure and ground state.", "The magnetic order is undecided, since the lowest states are too close to rank with confidence.", "In its magnetic order, a distortion shifts atoms by up to 0.03 Å, which is averaged out in the structure that is given."]}, "run_times": {"this_property": ["Our DFT code, r²SCAN+rVV10 single point with density of states, 2 runs (9 atoms, 200 k-points, 1,296-point k-mesh for the density of states, spin-polarised): 3.3 to 6.5 min each on 16 vCPUs (AMD EPYC)."]}}